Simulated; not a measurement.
{"subject": "A step of wet etching: the Ga–N bond of GaCl₂(H₂O)–NH₂, attacked in water by HF, with 3 further water molecules", "context": "The cluster is a free molecule that stands for one site of GaN, with no lattice to hold it. A metal starts with at most four neighbours here, fewer than it has in many solids, and so may react far more easily than its film. Its levels include its uptake of water, which is taken to be fast, so they aren't like for like with a nonmetal's. It can take up only the case's own few waters, which it shares with any second metal, so it may still have too few. The etchant is met in dilute HF. Clusters and etchants are crossed systematically, so this needn't be a workable etch, and one step's rate isn't a film's etch rate.", "cluster_smiles": "[OH2]->[Ga:1]([Cl])([Cl])[NH2:2]", "etchant_smiles": "[FH:3]", "numbered_atoms": "1 is the centre, 2 leaves it, and 3 or an atom like it attacks. Protons on N, O, S and halogens are free to move, so the names are of the starting forms.", "total_charge": 0, "method": {"search": "A learned potential (OrbMol-v2), with a correction for the solvent that we fitted to DFT, searched at random for the complexes, intermediates and saddles, with protons passing directly or by way of the other molecules. It kept only paths on which the named etchant breaks the named bond, though a water may bind the centre too, and which leave the cluster's other bonds whole. So an attack by another of the molecules, on another bond or on a capping group may be faster. Most of that search ran on a quicker network that we taught to copy the potential, which then refined the lowest. A second search tried more of the waters on each metal, and other ways of sharing them and their protons, at the minima and saddles of the likelier paths, and a third did so again at those that then seemed to decide the barrier. DFT converged those that seemed clearly lower, and ωB97M-V chose among them. B3LYP-D4 binds each of a metal's ligands about 10 kJ/mol more weakly than ωB97M-V. That, and its liking for H₃O⁺, were then allowed for in choosing those forms, the paths and the side wells. All structures are closed shells, so no path by way of radicals, or of the solid's own electrons and holes, was searched.", "structures_and_vibrations": "B3LYP-D4 in PySCF, in a C-PCM continuum of water with SMD's radii (but at least 2 Å for metals), then converged the lowest candidates, followed each saddle downhill to both its ends by relaxations in short steps, and gave the vibrations, by differences of its forces. Its basis is def2-SVP on H to F, and def2-TZVP on heavier atoms without the main groups' f functions, with diffuse functions on N, chalcogens and halogens. Every structure, vibration and energy here is from DFT or beyond. ", "energies": "Final energies are single points by PySCF, in the def2-TZVPD basis with density fitting, in SMD's continuum of water at 25 °C, with SMD18's radii for Br and I and at least 2 Å for each metal. Elements past Kr have def2's scalar-relativistic core potentials, and there is no other relativity, no spin–orbit coupling and no counterpoise correction. The second continuum is C-PCM, with 1.2 times the van der Waals radii (1.32 Å for H, and at least 2.4 Å for metals) and no surface tensions. The values in a vacuum are on the same structures. There most ions with two or more negative charges don't bind their last electrons, which only the basis holds in. CCSD(T) is a composite estimate of its basis limit in a vacuum, with ωB97M-V's solvation energy added: Hartree–Fock in quadruple zeta, MP2's correlation extrapolated from triple and quadruple zeta (both by PySCF), and Psi4's DLPNO-CCSD(T) less its local MP2 in triple zeta, with its normal cut-offs, but for a tight one on pairs and looser ones on triples. The bases are jun-cc-pV(n+d)Z for H, B to F and Al to Cl, cc-pwCVnZ for the d block, and aug-cc-pwCVnZ less its highest diffuse shell for the heavier p block, with core potentials from Cu on. The d block's outer cores and the heavier p block's d shells are correlated, and other cores are frozen. On 14 small reactions of ours, the local approximation was 0.014 eV (0.6% of their mean size) from canonical CCSD(T) on average, and at most 0.04 eV (3%), and bound every complex a little too weakly.", "charges_and_bond_orders": "Charges, Wiberg's bond orders (both in intrinsic atomic orbitals) and frontier levels are ωB97M-V's in SMD. Atoms are numbered by their lines in that point's own structure, and angles are in degrees.", "free_energies": "A free energy adds to each method's energy the zero-point and thermal terms of a rigid rotor and harmonic oscillator, with Grimme's free-rotor entropy for soft modes, at 1 mol/L. Each state is the lowest arrangement that was found for it, with no symmetry number or entropy of conformers, so values are for one bond. Changes of conformer and of hydrogen bonds, the moves of protons away from an intermediate's centre or within the reactants' and products' complexes, and a metal's uptake of water are all taken to be fast.", "barriers_and_rates": "The barrier is the largest rise in free energy along the path, from the separate reactants, their complex, or any intermediate that is reached before that rise's top. B3LYP-D4, with estimated thermal terms, judges which minima off the path are so reached. But where such a minimum seemed deep enough to raise the barrier, and its way in lay within about 30 kJ/mol of that top, ωB97M-V at 25 °C settles it for all methods. Every method's barrier is along the path that is lowest by ωB97M-V, which needn't be its own lowest. Rates are Eyring's, with no tunnelling or recrossing. The continuum is that of pure water at 25 °C at every temperature, which is a rough stand-in for a hot or concentrated bath, and its own entropy is counted in the energy. Bringing molecules together costs a gas's entropy here, so a barrier from the separate reactants probably grows too fast with temperature, by roughly 15 kJ/mol in 100 K, and these rates give no reliable activation energy."}, "known_errors": "These calculations missed their check against measurements, in every method. On 31 measured rates of molecules in water, ωB97M-V's barriers are 13 kJ/mol (17%) off on average, which is over a hundredfold in rate. It orders 49 of 53 clearly different pairs of molecules' rates rightly, but its differences are about as far off as the measured ones are large. Against 19 etch rates of Si, Ge and their compounds, each taken as one site's barrier, it's 27 kJ/mol (30%) off, and orders only 16 of 21 clear pairs rightly, so it doesn't predict selectivities. Its 22 activation energies are 30 kJ/mol (51%) too low on average. No molecule tested an oxidation, fluoride's attack on Si, or any bond of Si or Ge but Si–O, and nothing tested HfO₂, ZrO₂, a low-k film or any III–V compound but AlN. For metals, ωB97M-V's barriers are 15 kJ/mol (29%) too low on average for eight exchanges on dissolved Al and Ga. Against nine etch rates of metals' oxides they are 44 (54%) too low, and order only 8 of 14 clear pairs rightly. In our own tests, three new searches in place of the one, with an earlier and less thorough way of following them up, moved 102 barriers by 4 kJ/mol (6%) on average, 13 of them by over 10, and by at most 26. Converging and vibrating the structures again in a triple-zeta basis on every atom moved 21 smaller cases' barriers by 1.2 kJ/mol (1.4%) on average, and by at most 4. The forces leave out the grid's response. Adding it, on a finer grid, moved 34 structures' free energies by 0.3 kJ/mol on average (0.4% of a typical barrier), and by at most 3.", "separate_reactants": {"about": "The zero of every level is the cluster alone at 1 mol/L, and the etchant together with its waters at 1 mol/L, each in the continuum. The cluster's form has NH₃(Ga) and OH(Ga) in place of the named form's NH₂(Ga) and OH₂(Ga), since none was found that is clearly lower by ωB97M-V. Its metal has taken up no more water there, so the other levels include any that it then binds.", "cluster": {"centre": "Ga2", "centre's_charge": 1.08, "centre's_neighbours": [{"atoms": "Ga2–N1", "group": "NH₃, which leaves", "length_ang": 1.997, "bond_order": 0.48, "charge": -0.78, "hydrogen_bonds_accepted": 0}, {"atoms": "Ga2–O3", "group": "OH", "length_ang": 1.83, "bond_order": 0.7, "charge": -0.93, "hydrogen_bonds_accepted": 0, "angle_from_the_leaving_atom": 104}, {"atoms": "Ga2–Cl4", "group": "Cl", "length_ang": 2.214, "bond_order": 0.81, "charge": -0.44, "hydrogen_bonds_accepted": 0, "angle_from_the_leaving_atom": 106}, {"atoms": "Ga2–Cl5", "group": "Cl", "length_ang": 2.215, "bond_order": 0.81, "charge": -0.44, "hydrogen_bonds_accepted": 0, "angle_from_the_leaving_atom": 106}], "highest_filled_eV": -10.737, "lowest_empty_eV": 0.388}, "etchant_with_its_waters": {"molecules": "HF + 3 H₂O", "highest_filled_eV": -11.694}}, "mechanism": "binding first: the metal takes a new group, beside its waters or in place of one, and the bond breaks afterwards", "lowest_path_found": [{"point": "the reactants' complex", "molecules": "GaH₄NOCl₂ + HF + 3 H₂O", "free_energy_at_25_C_kJ_per_mol": {"ωB97M-V": 15.6, "PBE0-D3(BJ)": 9.2, "r²SCAN-D4": 9.9, "LC-ωPBE-D3(BJ)": 14.0, "ωB97M-V in C-PCM": 11.7}, "energy_without_thermal_terms_by_ωB97M-V_kJ_per_mol": -36.6, "centre": "Ga2", "centre's_charge": 1.07, "centre's_neighbours": [{"atoms": "Ga2–N5", "group": "NH₃, which leaves", "length_ang": 1.984, "bond_order": 0.49, "charge": -0.79, "hydrogen_bonds_accepted": 0}, {"atoms": "Ga2–O1", "group": "OH", "length_ang": 1.862, "bond_order": 0.59, "charge": -0.81, "hydrogen_bonds_accepted": 1, "angle_from_the_leaving_atom": 108}, {"atoms": "Ga2–Cl3", "group": "Cl", "length_ang": 2.201, "bond_order": 0.85, "charge": -0.41, "hydrogen_bonds_accepted": 0, "angle_from_the_leaving_atom": 109}, {"atoms": "Ga2–Cl4", "group": "Cl", "length_ang": 2.203, "bond_order": 0.85, "charge": -0.42, "hydrogen_bonds_accepted": 0, "angle_from_the_leaving_atom": 107}]}, {"point": "saddle 1", "what": "Between the two ends of its descents, Ga2–F6 forms and H14 moves from F6 to O9.", "unstable_mode_per_cm": "139i", "that_mode_mostly_changes": ["F6–H14", "Ga2–F6", "O9–H14"], "free_energy_at_25_C_kJ_per_mol": {"ωB97M-V": 35.9, "PBE0-D3(BJ)": 36.3, "r²SCAN-D4": 27.7, "LC-ωPBE-D3(BJ)": 40.6, "ωB97M-V in C-PCM": 34.2}, "energy_without_thermal_terms_by_ωB97M-V_kJ_per_mol": -22.9, "centre": "Ga2", "centre's_charge": 1.05, "centre's_neighbours": [{"atoms": "Ga2–N5", "group": "NH₃, which leaves", "length_ang": 2.005, "bond_order": 0.47, "charge": -0.78, "hydrogen_bonds_accepted": 0}, {"atoms": "Ga2–O1", "group": "OH", "length_ang": 1.857, "bond_order": 0.64, "charge": -0.88, "hydrogen_bonds_accepted": 1, "angle_from_the_leaving_atom": 123}, {"atoms": "Ga2–Cl3", "group": "Cl", "length_ang": 2.312, "bond_order": 0.69, "charge": -0.52, "hydrogen_bonds_accepted": 0, "angle_from_the_leaving_atom": 94}, {"atoms": "Ga2–Cl4", "group": "Cl", "length_ang": 2.229, "bond_order": 0.81, "charge": -0.44, "hydrogen_bonds_accepted": 0, "angle_from_the_leaving_atom": 113}, {"atoms": "Ga2–F6", "group": "F", "length_ang": 2.235, "bond_order": 0.23, "charge": -0.58, "hydrogen_bonds_accepted": 1, "angle_from_the_leaving_atom": 80}], "other_changing_bonds": [{"atoms": "F6–H14", "length_ang": 1.18, "bond_order": 0.37}, {"atoms": "O9–H14", "length_ang": 1.17, "bond_order": 0.45}]}, {"point": "intermediate 1", "what": "an intermediate with the bond whole, and a new group other than water on the metal", "molecules": "GaH₇NO₂Cl₂F + 2 H₂O", "free_energy_at_25_C_kJ_per_mol": {"ωB97M-V": -1.6, "PBE0-D3(BJ)": 13.8, "r²SCAN-D4": -1.1, "LC-ωPBE-D3(BJ)": 13.3, "ωB97M-V in C-PCM": -11.1}, "energy_without_thermal_terms_by_ωB97M-V_kJ_per_mol": -69.9, "centre": "Ga2", "centre's_charge": 1.05, "centre's_neighbours": [{"atoms": "Ga2–N5", "group": "NH₃, which leaves", "length_ang": 2.062, "bond_order": 0.42, "charge": -0.77, "hydrogen_bonds_accepted": 0}, {"atoms": "Ga2–O1", "group": "OH₂", "length_ang": 2.142, "bond_order": 0.31, "charge": -0.7, "hydrogen_bonds_accepted": 0, "angle_from_the_leaving_atom": 85}, {"atoms": "Ga2–Cl3", "group": "Cl", "length_ang": 2.326, "bond_order": 0.68, "charge": -0.53, "hydrogen_bonds_accepted": 0, "angle_from_the_leaving_atom": 92}, {"atoms": "Ga2–Cl4", "group": "Cl", "length_ang": 2.326, "bond_order": 0.68, "charge": -0.53, "hydrogen_bonds_accepted": 0, "angle_from_the_leaving_atom": 92}, {"atoms": "Ga2–F6", "group": "F", "length_ang": 1.894, "bond_order": 0.47, "charge": -0.62, "hydrogen_bonds_accepted": 1, "angle_from_the_leaving_atom": 169}, {"atoms": "Ga2–O7", "group": "OH₂", "length_ang": 2.144, "bond_order": 0.31, "charge": -0.7, "hydrogen_bonds_accepted": 0, "angle_from_the_leaving_atom": 85}]}, {"point": "saddle 2", "what": "Between the two ends of its descents, Ga2–N5 breaks and H10 moves from O1 to N5.", "unstable_mode_per_cm": "184i", "that_mode_mostly_changes": ["N5–H10", "Ga2–N5"], "free_energy_at_25_C_kJ_per_mol": {"ωB97M-V": 40.2, "PBE0-D3(BJ)": 43.3, "r²SCAN-D4": 37.4, "LC-ωPBE-D3(BJ)": 48.2, "ωB97M-V in C-PCM": 36.5}, "energy_without_thermal_terms_by_ωB97M-V_kJ_per_mol": -8.6, "centre": "Ga2", "centre's_charge": 1.09, "centre's_neighbours": [{"atoms": "Ga2–N5", "group": "NH₃, which leaves", "length_ang": 2.847, "bond_order": 0.13, "charge": -0.83, "hydrogen_bonds_accepted": 1}, {"atoms": "Ga2–O1", "group": "OH₂", "length_ang": 1.913, "bond_order": 0.48, "charge": -0.72, "hydrogen_bonds_accepted": 0, "angle_from_the_leaving_atom": 70}, {"atoms": "Ga2–Cl3", "group": "Cl", "length_ang": 2.191, "bond_order": 0.86, "charge": -0.4, "hydrogen_bonds_accepted": 0, "angle_from_the_leaving_atom": 83}, {"atoms": "Ga2–Cl4", "group": "Cl", "length_ang": 2.21, "bond_order": 0.81, "charge": -0.41, "hydrogen_bonds_accepted": 1, "angle_from_the_leaving_atom": 82}, {"atoms": "Ga2–F6", "group": "F", "length_ang": 1.845, "bond_order": 0.51, "charge": -0.61, "hydrogen_bonds_accepted": 1, "angle_from_the_leaving_atom": 167}], "other_changing_bonds": [{"atoms": "N5–H10", "length_ang": 2.068, "bond_order": 0.04}], "other_imaginary_modes_counted_as_real_per_cm": ["11i"]}, {"point": "the products' complex", "molecules": "GaHOCl₂F⁻ + NH₄⁺ + 3 H₂O", "free_energy_at_25_C_kJ_per_mol": {"ωB97M-V": -9.5, "PBE0-D3(BJ)": -10.0, "r²SCAN-D4": -14.1, "LC-ωPBE-D3(BJ)": -5.5, "ωB97M-V in C-PCM": -16.2}, "energy_without_thermal_terms_by_ωB97M-V_kJ_per_mol": -67.9, "centre": "Ga2", "centre's_charge": 1.09, "centre's_neighbours": [{"atoms": "Ga2–N5", "group": "NH₄, which leaves", "length_ang": 3.822, "bond_order": 0, "charge": -0.62, "hydrogen_bonds_accepted": 0}, {"atoms": "Ga2–O1", "group": "OH", "length_ang": 1.835, "bond_order": 0.66, "charge": -0.91, "hydrogen_bonds_accepted": 1}, {"atoms": "Ga2–Cl3", "group": "Cl", "length_ang": 2.214, "bond_order": 0.82, "charge": -0.44, "hydrogen_bonds_accepted": 0}, {"atoms": "Ga2–Cl4", "group": "Cl", "length_ang": 2.21, "bond_order": 0.82, "charge": -0.44, "hydrogen_bonds_accepted": 0}, {"atoms": "Ga2–F6", "group": "F", "length_ang": 1.849, "bond_order": 0.5, "charge": -0.61, "hydrogen_bonds_accepted": 1}]}], "barrier": {"at_25_C_kJ_per_mol": {"ωB97M-V": 41.8, "PBE0-D3(BJ)": 43.3, "r²SCAN-D4": 38.4, "LC-ωPBE-D3(BJ)": 48.2, "ωB97M-V in C-PCM": 47.6}, "range_over_the_methods_kJ_per_mol": 9.8, "that_range_as_percent_of_ωB97M-V's_barrier": 23, "by_ωB97M-V_it_runs": "from intermediate 1 to saddle 2", "its_parts_by_ωB97M-V_kJ_per_mol": {"energy_in_a_vacuum": 12.5, "the_continuum": 48.8, "zero_point_energy": -13.7, "thermal_enthalpy": 1.9, "minus_T_times_entropy": -7.7}, "the_same_rise_by_the_structures'_B3LYP-D4_kJ_per_mol": 32.7}, "rates": [{"celsius": 25, "barrier_by_ωB97M-V_kJ_per_mol": 41.8, "log10_of_the_rate_per_second_with_1_mol_per_L_of_etchant": {"ωB97M-V": 5.5, "PBE0-D3(BJ)": 5.2, "r²SCAN-D4": 6.1, "LC-ωPBE-D3(BJ)": 4.4, "ωB97M-V in C-PCM": 4.5}}, {"celsius": 80, "barrier_by_ωB97M-V_kJ_per_mol": 49.2, "log10_of_the_rate_per_second_with_1_mol_per_L_of_etchant": {"ωB97M-V": 5.6, "PBE0-D3(BJ)": 5.1, "r²SCAN-D4": 6.0, "LC-ωPBE-D3(BJ)": 4.4, "ωB97M-V in C-PCM": 5.9}}], "net_reaction": {"about": "That bond's reaction with the neutral reagent, between separate molecules in the continuum with no explicit water, each at 1 mol/L but for water, which is pure. The form of [NH2][Ga](<-[OH2])([Cl])[Cl] that is used has NH₃(Ga) and OH(Ga) in place of the named form's NH₂(Ga) and OH₂(Ga), since none was found that is clearly lower by ωB97M-V. Against eight measured equilibria, ωB97M-V's net reactions are 28 kJ/mol (109%) too favourable for the four in which HF replaces a borate's OH, and 6 (47%) off on average for the rest. Against the NBS tables (Wagman et al., J. Phys. Chem. Ref. Data 11, Suppl. 2, 1982), ωB97M-V in SMD hydrates a lone HF 14 kJ/mol (43%) too weakly, and a water 4 kJ/mol (16%) too strongly, which by itself makes the side with HF too high.", "smiles": "F + [NH2][Ga](<-[OH2])([Cl])[Cl] >> N + [OH2]->[Ga]([F])([Cl])[Cl]", "free_energy_at_25_C_kJ_per_mol": {"ωB97M-V": 14.8, "PBE0-D3(BJ)": 20.6, "r²SCAN-D4": 14.7, "LC-ωPBE-D3(BJ)": 20.6, "CCSD(T)": 20.2, "ωB97M-V in C-PCM": 20.8}, "energy_without_thermal_terms_by_ωB97M-V_kJ_per_mol": 19.9}, "starts_in_the_search": 10911, "series": ["GaCl₂(H₂O) bound to an element of group V, in which what changes is the group that leaves", "GaCl₂(H₂O)–NH₂ with each etchant"], "structures_ang": {"the separate cluster": ["N -0.244 0.197 1.296", "Ga 0.060 0.145 -0.677", "O 0.556 -1.590 -0.988", "Cl 1.630 1.647 -1.102", "Cl -1.857 0.738 -1.616", "H -0.501 1.136 1.623", "H -0.998 -0.441 1.576", "H 0.755 -1.748 -1.923", "H 0.599 -0.084 1.810"], "the reactants' complex": ["O -0.161 1.866 0.032", "Ga -1.860 1.110 0.115", "Cl -3.136 2.067 -1.402", "Cl -2.697 1.238 2.148", "N -1.682 -0.814 -0.334", "F 1.087 1.465 -1.928", "O 0.861 -1.590 0.781", "O 1.317 0.805 2.019", "O 2.124 -0.992 -1.543", "H 0.499 1.657 -1.026", "H 1.757 -0.101 -1.750", "H -2.503 -1.359 -0.049", "H -0.843 -1.216 0.132", "H 1.125 -2.454 1.130", "H 1.368 -1.465 -0.064", "H 1.187 -0.125 1.707", "H 0.857 0.855 2.871", "H 0.404 1.557 0.794", "H 1.860 -1.553 -2.288", "H -1.562 -0.950 -1.344"], "saddle 1": ["O -0.096 -1.913 0.672", "Ga -0.200 -1.487 -1.132", "Cl -2.463 -1.913 -1.336", "Cl 0.657 -2.872 -2.654", "N -0.351 0.398 -1.802", "F 1.886 -0.765 -0.782", "O -0.389 1.865 0.770", "O -1.460 -0.147 2.159", "O 2.077 1.116 0.614", "H 0.822 -1.827 0.970", "H -1.164 0.522 -2.412", "H -0.454 1.047 -1.004", "H 0.483 0.683 -2.323", "H 2.001 0.169 -0.068", "H -0.872 1.202 1.340", "H -0.609 2.745 1.111", "H -1.000 -0.853 1.623", "H -2.407 -0.293 2.018", "H 1.129 1.468 0.748", "H 2.412 0.855 1.488"], "intermediate 1": ["O -1.435 -0.582 -0.160", "Ga 0.522 -0.806 -1.001", "Cl 2.665 -0.641 -1.890", "Cl -0.037 -2.991 -1.569", "N -0.332 -0.055 -2.721", "F 1.118 -1.252 0.740", "O 0.664 1.253 -0.419", "O 0.581 -0.307 3.150", "O -0.991 1.310 1.697", "H -1.468 0.063 0.594", "H -1.541 1.984 2.124", "H -0.030 -0.582 -3.545", "H -1.354 -0.102 -2.684", "H 0.850 -0.692 2.279", "H -0.478 0.842 2.407", "H 1.582 1.498 -0.222", "H 0.135 1.475 0.391", "H 1.387 0.090 3.513", "H -0.074 0.924 -2.871", "H -1.767 -1.426 0.187"], "saddle 2": ["O 0.381 1.268 0.226", "Ga 1.171 -0.197 1.170", "Cl 3.078 0.274 2.141", "Cl 1.005 -2.192 0.234", "N 2.647 0.358 -1.202", "F -0.056 -0.270 2.545", "O -1.521 -1.415 -1.875", "O -2.707 -0.095 2.020", "O -1.986 0.860 -0.424", "H 0.942 1.346 -0.574", "H -2.376 0.537 0.430", "H 3.305 -0.383 -0.952", "H 2.281 0.112 -2.126", "H -1.772 -0.160 2.315", "H -0.636 1.124 -0.074", "H -0.747 -1.745 -1.384", "H -1.913 0.055 -0.997", "H -1.185 -1.232 -2.767", "H 3.207 1.205 -1.322", "H -3.117 0.550 2.617"], "the products' complex": ["O -0.724 -0.960 -1.365", "Ga 0.545 -2.205 -0.908", "Cl 1.843 -2.833 -2.588", "Cl -0.449 -3.926 0.058", "N -2.187 -0.157 0.809", "F 1.687 -1.478 0.351", "O 0.509 1.453 -2.011", "O 1.707 1.195 0.464", "O -0.512 1.793 1.970", "H 1.035 1.465 -1.177", "H 0.338 1.615 1.498", "H -3.090 0.243 0.533", "H -2.355 -0.950 1.437", "H -0.305 -0.125 -1.682", "H 1.165 1.366 -2.720", "H 2.579 1.551 0.693", "H 1.800 0.214 0.473", "H -1.657 -0.486 -0.048", "H -0.314 1.656 2.909", "H -1.615 0.568 1.305"]}, "run_times": ["search by a learned potential (OrbMol-v2) plus a model of solvation, 7 runs (9 to 20 atoms): 22 to 1,236 s each on 16 vCPUs (AMD EPYC, Intel Xeon).", "convergence of saddles, with the descents to their ends, by B3LYP-D4 in C-PCM water, in PySCF, 4 runs (20 atoms): 343 to 522 s each on 8 vCPUs (AMD EPYC, Intel Xeon).", "relaxation of the lowest candidates by B3LYP-D4 in C-PCM water, in PySCF, 4 runs (20 atoms): 131 to 368 s each on 8 vCPUs (AMD EPYC).", "vibrations by B3LYP-D4 in C-PCM water, in PySCF, 7 runs (20 atoms): 375 to 574 s each on 16 vCPUs (AMD EPYC, Intel Xeon).", "def2-TZVPD single points in PySCF, in four functionals in SMD water, and in ωB97M-V also in C-PCM and a vacuum, 14 runs (2 to 20 atoms): 11 to 992 s each on 4 vCPUs (AMD EPYC, Intel Xeon).", "search by a learned potential (OrbMol-v2) plus a model of solvation, 4 runs (2 to 9 atoms): 11 to 201 s each on 4 vCPUs (AMD EPYC).", "relaxation of the lowest candidates by B3LYP-D4 in C-PCM water, in PySCF, 9 runs (2 to 11 atoms): 12 to 119 s each on 4 vCPUs (AMD EPYC, Intel Xeon).", "vibrations by B3LYP-D4 in C-PCM water, in PySCF, 6 runs (2 to 11 atoms): 7 to 173 s each on 4 vCPUs (AMD EPYC, Intel Xeon)."]}